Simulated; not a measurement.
{"formula": "RbPaH2Cl8", "space_group": "P-1", "property": "band gap", "method": {"name": "HSE06, without phonons or spin–orbit coupling, but for the values that name the coupling", "program": "dft", "known_error": "In our three tests on gaps that end in an empty f level, HSE06 without spin–orbit coupling lay 0 to 1.1 eV above the measured optical gap."}, "notes": ["The change that spin–orbit coupling makes to the gap is from HSE06 made self-consistent with it.", "Coordinates of k are in the reciprocal axes of the conventional cell.", "The remaining notes are on the crystal's structure and ground state.", "Few compounds of Pa have been made, so a missing competing phase is likelier than usual."], "caution": "The crystal's structure or ground state is in some doubt; see the notes after the results.", "structure": {"cell": {"a": 6.256, "b": 6.454, "c": 7.989, "alpha": 84.73, "beta": 78.42, "gamma": 80.05}, "sites": [["Rb", "1a", 0, 0, 0], ["Pa", "1f", 0.5, 0, 0.5], ["H", "2i", 0.3632, 0.4237, 0.1871], ["Cl", "2i", 0.2058, 0.4541, 0.0989], ["Cl", "2i", 0.1196, 0.2174, 0.5636], ["Cl", "2i", 0.43, 0.891, 0.218], ["Cl", "2i", 0.3472, 0.6838, 0.6725]], "relaxed_in": "r²SCAN+rVV10", "starting_structure": "a calculated one from the Alexandria database"}, "values": {"band_gap_eV": 4.28, "gap_type": "indirect, but nearly direct", "valence_top_at": "zone-boundary point k = (0.5, 0, 0.5)", "conduction_bottom_at": "zone-boundary point k = (0.5, 0.5, 0)", "least_direct_gap_eV": 4.3, "least_direct_gap_at": "zone-boundary point k = (0.5, 0, 0.5)", "band_gap_with_spin_orbit_eV": 4.12, "gap_type_with_spin_orbit": "direct, or nearly so", "least_direct_gap_with_spin_orbit_eV": 4.12}, "ground_state": {"method": "r²SCAN+rVV10", "program": "dft", "energy_above_hull_meV_per_atom": 9, "band_gap_eV": 2.93, "band_gap_with_spin_orbit_eV": 2.79, "magnetic_order": "none"}, "notes_on_the_results": {"notes": ["The remaining notes are on the crystal's structure and ground state.", "The crystal's relaxation moved far from the starting structure.", "The crystal's strongest bonds, judged by their lengths, formed layers before its relaxation, and now form a three-dimensional network."]}, "run_times": {"this_property": ["HSE06 single point with band energies, 2 runs (12 atoms): 53 s (18 k-points, bands at 3 k-points) and 3.5 min (36 k-points, bands at 4 k-points) on 16 vCPUs.", "HSE06+SOC single point with band energies (12 atoms, 18 k-points, bands at 3 k-points): 12 min on 16 vCPUs (AMD EPYC).", "Together these used 4.5 vCPU-hours."]}}